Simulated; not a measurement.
{"formula": "Ca3Rh", "space_group": "P6_3/m", "property": "Bader charges", "method": {"name": "r²SCAN, with Bader's analysis of the density", "program": "our DFT code", "known_error": "In our tests on over 100 crystals, our DFT code's and VASP's mean charges of an element differed by 0.01 e in the median, and by about 0.3 e at most, in perchlorates, where our DFT code's match a calculation with all the electrons."}, "notes": ["A Bader charge is not an oxidation state: in a salt it's usually smaller, and in an alloy it also counts how the atoms share the space.", "Our own script averages the atoms' charges, and gives any maximum of the density on a bond between two like atoms of a non-metal or metalloid to those atoms.", "Electrons between the atoms, as in an electride, count as an atom's unless the density has a maximum there."], "caution": "The crystal's structure or ground state is in some doubt; see the notes after the results.", "structure": {"cell": {"a": 7.902, "c": 4.447}, "sites": [["Ca", "6h", 0.3945, 0.091, 0.25], ["Rh", "2c", "1/3", "2/3", 0.25]], "relaxed_in": "r²SCAN", "starting_structure": "a calculated one from the Open Quantum Materials Database"}, "values": {"mean_charges_e": {"Ca": 1.07, "Rh": -3.22}, "mean_basin_volumes_Å3": {"Ca": 21.1, "Rh": 56.9}}, "ground_state": {"method": "r²SCAN", "program": "our DFT code", "energy_above_hull_meV_per_atom": 26, "magnetic_order": "none"}, "notes_on_the_results": {"notes": ["The remaining notes are on the crystal's structure and ground state.", "The crystal lies 26 meV per atom above another structure of this formula, one built by analogy with a form of Eu₃Rh, in space group Pnma."]}, "run_times": {"this_property": ["Our DFT code, r²SCAN single point with Bader charges (8 atoms, 539 k-points): 29 s on 4 vCPUs (Intel Xeon)."]}}